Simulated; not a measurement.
{"formula": "Au5Zn3", "space_group": "Cmmm", "property": "plasma frequency and Fermi velocity", "method": {"name": "r²SCAN", "program": "The DFT code and BoltzTraP2 26.3.1", "known_error": "In our tests on 28 metals, its plasma frequencies missed the measured ones by 13% in the median and were mostly too high, most of all in the magnets Fe and FeSn, at 1.7 and 2.6 times the measured."}, "notes": ["BoltzTraP2 interpolated the bands from 678 irreducible k-points. The sums over the Fermi surface are at 300 K, without spin–orbit coupling. The plasma frequency is Drude's, unscreened. All electrons are taken to have one mean free path λ, which isn't calculated. Correlations that make electrons heavier are left out."], "values": {"plasma_frequency_eV": 7.51, "rms_fermi_velocity_1e5_m_per_s": 11.7, "resistivity_times_mean_free_path_1e-16_ohm_m2": 10.6, "lowest_plasma_frequency_eV": 7.08, "highest_plasma_frequency_eV": 8.07, "resistivity_times_mean_free_path_along_best_axis_1e-16_ohm_m2": 9.63, "resistivity_times_mean_free_path_along_worst_axis_1e-16_ohm_m2": 11.6}, "structure": {"cell": {"a": 7.362, "b": 8.349, "c": 4.216}, "sites": [["Au", "2a", 0, 0, 0], ["Au", "4e", 0.25, 0.25, 0], ["Au", "4h", 0.2919, 0, 0.5], ["Zn", "2b", 0.5, 0, 0], ["Zn", "4j", 0, 0.2194, 0.5]], "relaxed_in": "r²SCAN", "starting_structure": "a calculated one from the Alexandria database"}, "ground_state": {"method": "r²SCAN", "program": "dft", "energy_above_hull_meV_per_atom": 11, "magnetic_order": "none"}, "notes_on_the_results": {"notes": ["The plasma frequency is 8.07 eV along c, 7.34 along b and 7.08 along a, with a root mean square of 7.51. On their own k-mesh, these sums have 0.25 states per eV and atom at the Fermi level.", "The resistivity times λ is 9.63 × 10⁻¹⁶ Ω m² along c, 10.8 along b and 11.6 along a, with a harmonic mean of 10.6.", "The remaining notes are on the crystal's structure and ground state.", "The crystal lies 11 meV per atom above another structure of this formula, one from the Materials Project in space group Ibam."]}, "run_times": {"this_property": ["r²SCAN single point with band energies (8 atoms, 336 k-points, bands at 112 k-points): 14 s on 4 vCPUs (AMD EPYC).", "r²SCAN single point with band energies, 4 runs (8 atoms, 336 k-points): from 10 s (bands at 258 k-points) to 14 s (bands at 320 k-points) on 16 vCPUs (AMD EPYC), summing to 52 s.", "BoltzTraP2, band interpolation and Boltzmann transport, 3 runs (8 atoms, 5 bands): from 8 s (258 irreducible k-points) to 13 s (678 irreducible k-points) on 4 vCPUs (AMD EPYC), summing to 30 s.", "Together these used 17 vCPU-minutes."]}}